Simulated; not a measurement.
{"formula": "CaAg2SiS4", "space_group": "I222", "property": "electric field gradients and quadrupole couplings", "method": {"name": "r²SCAN", "program": "dft", "known_error": "In our tests on 74 crystals, 83 quadrupole couplings of various elements lay typically 10% from the measured ones, and within 25% four times in five, though small ones can be far off."}, "notes": ["The gradients are for atoms at rest. Vzz is the tensor's principal value of largest size. A coupling is the size of eQVzz/h, for the isotope's tabulated quadrupole moment Q (Stone, IAEA, INDC(NDS)-0833, 2021).", "The remaining notes are on the crystal's structure and ground state.", "r²SCAN puts Cu's and Ag's filled d levels too high, so such a compound's gap is typically 0.6 to 1.1 eV too narrow, and can close."], "values": {"sites": {"Ag": {"Vzz_1e21_V_per_m2": 13.9, "asymmetry": 0.66}, "Ca": {"Vzz_1e21_V_per_m2": -3.12, "asymmetry": 0.05, "isotope": "43Ca", "quadrupole_coupling_size_MHz": 3.07, "highest_NQR_line_MHz": 0.659}, "Si": {"Vzz_1e21_V_per_m2": 0.37, "asymmetry": 0.31}, "S": {"Vzz_1e21_V_per_m2": 9.02, "asymmetry": 0.65, "Vzz_axis": "towards a neighbouring Si", "isotope": "33S", "quadrupole_coupling_size_MHz": 15.1, "highest_NQR_line_MHz": 8.09}}}, "structure": {"cell": {"a": 6.815, "b": 7.096, "c": 7.027}, "sites": [["Ag", "4g", 0, 0.2876, 0], ["Ca", "2b", 0.5, 0, 0], ["Si", "2c", 0, 0, 0.5], ["S", "8k", 0.1801, 0.1734, 0.3242]], "relaxed_in": "r²SCAN", "starting_structure": "a calculated one, made by putting other elements into a structure from the Materials Project or the Crystallography Open Database and relaxing it with the learned potential PET-OMat"}, "ground_state": {"method": "r²SCAN", "program": "dft", "energy_above_hull_meV_per_atom": 32, "magnetic_order": "none"}, "notes_on_the_results": {"notes": ["By Löwdin's projections, S's p orbital along the axis of Vzz holds 1.39 electrons, and the two across it 1.72 each on average. These counts move charge from anions to cations, so they compare only between sites with like neighbours, and to about 0.03 electron. In our tests such counts followed large changes of a gradient, but not always those of about 10%."]}, "run_times": {"this_property": ["r²SCAN single point with electric field gradients (8 atoms, 6×6×6 k-mesh): 8 s on 4 vCPUs (AMD EPYC).", "r²SCAN single point (8 atoms, 6×6×6 k-mesh): 18 s on 4 vCPUs (AMD EPYC).", "Together these used 1.7 vCPU-minutes."]}}